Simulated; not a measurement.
{"formula": "Ca2Sb2O5", "space_group": "Pnma", "property": "spin–orbit splittings at the band edges", "method": {"name": "r²SCAN with spin–orbit coupling", "program": "dft", "known_error": "In our tests on 11 semiconductors with no atom heavier than tellurium, r²SCAN's split-off energies were typically 5% under the measured ones (in Carrier and Wei, arXiv:cond-mat/0403409), while its gaps are usually too narrow, and its spin splittings have had only one test against measurement (Sakano et al., arXiv:1205.3005)."}, "notes": ["The bands, and so the gap, were made self-consistent with spin–orbit coupling, with no atom moved.", "The crystal has an inversion, which with time reversal keeps every level twofold, so no band's spins are split.", "Coordinates of k are in the reciprocal axes of the conventional cell.", "The remaining notes are on the crystal's structure and ground state.", "The gap in r²SCAN is typically 20 to 30% too narrow, by our tests."], "structure": {"cell": {"a": 14.02, "b": 5.799, "c": 7.245}, "sites": [["Ca", "4c", 0.0532, 0.25, 0.1239], ["Ca", "4c", 0.0635, 0.25, 0.6267], ["Sb", "4c", 0.3154, 0.25, 0.3706], ["Sb", "4c", 0.322, 0.25, 0.8841], ["O", "4c", 0.2667, 0.25, 0.6297], ["O", "8d", 0.0825, 0.5094, 0.3688], ["O", "8d", 0.0885, 0.5098, 0.881]], "relaxed_in": "r²SCAN", "starting_structure": "a guess, made by putting other elements into another crystal's structure, and relaxing or resizing it with learned potentials"}, "values": {"r²SCAN_gap_without_the_coupling_eV": 2.21, "r²SCAN_gap_with_the_coupling_eV": 2.2, "valence_top_at": "Γ", "conduction_bottom_at": "near k = (0, 0.38, 0)", "valence_spin_splitting_meV": 0, "valence_spin_splitting_coefficient_α_eV_Å": 0, "conduction_spin_splitting_meV": 0, "conduction_spin_splitting_coefficient_α_eV_Å": 0}, "ground_state": {"method": "r²SCAN", "program": "dft", "energy_above_hull_meV_per_atom": 0, "magnetic_order": "none"}, "notes_on_the_results": {"notes": ["Without the coupling, neither edge is a threefold level that lies clear of the other bands, so no split-off energy is given."]}, "run_times": {"this_property": ["r²SCAN+SOC single point with band energies (36 atoms, 18 k-points, with a search for the band edges over many further k-points): 45 s on 16 vCPUs (AMD EPYC)."]}}